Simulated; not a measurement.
{"formula": "CaSiN2", "space_group": "P2_1/c", "property": "orbital make-up of the electronic states", "method": {"name": "r²SCAN, with Löwdin's projections of the states", "program": "our DFT code", "known_error": "In our tests on 61 crystals, our DFT code and VASP agreed within 0.05 eV on a centre and 1 point on a share nine times in ten, but another choice of orbitals often changes a share by 10 to 60% of itself, and typically moves a centre by 0.1 eV, or by 0.3 for an early metal's d and 0.7 for a metal's p."}, "notes": ["Our DFT code projects the states on free atoms' orbitals, made orthogonal by Löwdin's method, and our own script averages over energy, so counts and shares are approximate.", "A shell's centre is the mean energy of the middle 80% of its filled states, over all its element's atoms, and its marks are the means around their 10% and 90% points. Its count includes its share of the bonds, so a formally empty shell has one too.", "What a shell has below the lowest energy that is counted, as in the 2s bands of N, O and F, is left out, so its count can be short.", "Energies are from the valence-band top, and states are counted down to −12 eV. A shell may have gaps between its marks, so its centre is a mean and needn't be a level. Weight in a distant band can pull a mark far out, and the centre too.", "The shares of the highest filled and the lowest empty state are means over any states that are degenerate with them. Those within 0.3 eV can differ, since a flatter band nearby can outweigh that state.", "The rest of the states lies in shells that aren't named, such as most elements' outer s, or in no orbital, as between the atoms. Most metals' empty p shells aren't projected on, so their neighbours' counts and shares take in part of that weight.", "The empty d shell of Ca is projected on for the shares, and not for the counts.", "The d shell of Ca is wide enough to take in part of the neighbours' states, so its weight in the filled states can be too high.", "The remaining notes are on the crystal's structure and ground state.", "The gap in r²SCAN is typically 20 to 30% too narrow, by our tests."], "values": {"filled_shells": {"Si 3p": {"electrons_per_atom": 1.1, "centre_eV": -4.28, "lower_mark_eV": -6.1, "upper_mark_eV": -2.2}, "N 2p": {"electrons_per_atom": 4.6, "centre_eV": -2.52, "lower_mark_eV": -5.7, "upper_mark_eV": -0.6}}, "shares_within_0.3_eV_of_the_valence_band_top_percent": {"N 2p": 90, "Ca 3d": 6, "Si 3p": 1, "the rest": 4}, "shares_within_0.3_eV_of_the_conduction_band_bottom_percent": {"Ca 3d": 63, "Si 3p": 14, "N 2p": 6, "the rest": 16}, "shares_of_the_highest_filled_state_percent": {"N 2p": 92, "Ca 3d": 4, "Si 3p": 1, "the rest": 3}, "shares_of_the_lowest_empty_state_percent": {"Ca 3d": 70, "Si 3p": 13, "N 2p": 5, "the rest": 12}}, "structure": {"cell": {"a": 5.621, "b": 7.232, "c": 5.327, "beta": 111.81}, "sites": [["Ca", "4e", 0.1575, 0.092, 0.3224], ["Si", "4e", 0.3984, 0.6414, 0.4043], ["N", "4e", 0.2745, 0.0804, 0.9309], ["N", "4e", 0.3044, 0.6856, 0.0649]], "relaxed_in": "r²SCAN", "starting_structure": "a calculated one from the Alexandria database"}, "ground_state": {"method": "r²SCAN", "program": "our DFT code", "energy_above_hull_meV_per_atom": 25, "magnetic_order": "none"}, "notes_on_the_results": {"notes": ["The remaining notes are on the crystal's structure and ground state.", "The crystal lies 25 meV per atom above another structure of this formula, one from our own calculations in space group P2_12_12_1.", "Another structure of this formula, a measured one (COD 4311197) in space group Pbca, lies 10 meV per atom below the crystal."]}, "run_times": {"this_property": ["Our DFT code, r²SCAN single point with density of states, 2 runs (16 atoms, 100 k-points, 968-point k-mesh for the density of states): 24 to 26 s each on 16 vCPUs (AMD EPYC).", "Of these, the runs added for the analysis of the shells (methods run: r²SCAN) used 6.9 vCPU-minutes.", "Of these, the runs added for the analysis of the band edges (methods run: r²SCAN) used 6.4 vCPU-minutes.", "A calculation may also rest on runs that weren't added for it."]}}